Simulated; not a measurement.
{"title": "A matched pair for the selective deposition of HfO₂: Hf(NMe₂)₄, with pyridine as the inhibitor, on W(110) and on HfO₂", "precursor": "Hf(NMe₂)₄ [tetrakis(dimethylamido)hafnium]", "inhibitor": "pyridine", "co-reactant": "H₂O [water]", "series": ["Selective deposition: Hf(NMe₂)₄ [tetrakis(dimethylamido)hafnium], after pyridine, on two surfaces. The first is each member in turn, and the second is amorphous HfO₂ with 6.7 OH per nm²", "Selective deposition: Hf(NMe₂)₄ [tetrakis(dimethylamido)hafnium], after each inhibitor, on two surfaces. The first is bare W(110), and the second is amorphous HfO₂ with 6.7 OH per nm²", "Selective deposition: Hf(NMe₂)₄ [tetrakis(dimethylamido)hafnium], after pyridine, on two surfaces. The first is bare W(110), and the second is each member in turn"], "method": "Plane-wave PAW DFT, on periodic slabs. Learned potentials quenched any glass and proposed the poses and paths, and r²SCAN+rVV10 refined the lowest, so it gives the structures, bond lengths and charges. The other functionals' energies are single points on those structures, with hybrids only where the slab has a gap. A lower pose or path may exist, and only a few sorts of first reaction were searched. On a layer those were up to three sorts at what is left of the surface, and one attack on the inhibitor.", "known_errors": "Such calculations failed our test of whether they predict a measured selectivity. A kinetic rule, which we fixed beforehand, turned their energies into a call of growth on one surface, on the other, or with no selectivity. It was right for 22 of 50 published cases (44%), where always saying “no selectivity” is right for 25. Of the 25 selective cases it got 6 and had 3 backwards, and it called 9 of the other 25 selective. Where all the functionals agreed it was right for 19 of 38. On 24 further cases it got 11, as does that same guess. This tests the slabs, the energies and that rule together, and says nothing of any one energy's accuracy. The simpler comparisons of rates that are given here weren't tested themselves, and neither they nor the methods' agreement should be read as a forecast of whether or where a film grows. Each surface is one small, ideal patch, which is taken to stay as it is. A rate is that of the most reactive site that was found, however scarce, so a face with few such sites can seem as reactive as one with many. Steps, grain boundaries, dirt, later reactions, the precursor's decomposition in the gas and the growth of nuclei are left out, so a ratio of first steps' rates isn't a film's selectivity. This method's transition states missed our check against measurements: r²SCAN+rVV10 put 18 of 19, mostly of small molecules on silicon and metals, lower against the gas than experiments do, and was off by 0.38 eV on average (76% of their mean size, or 3.7 decades in a rate at 250 °C), and rev-vdW-DF2 by 0.30 eV (59%). A second check judged r²SCAN+rVV10's mean errors by pass marks that we fixed beforehand. Its measurements are mostly of small molecules, and its desorptions mostly of weakly bound ones, near 200 K. The 55 free-energy barriers to desorption from metals were 22% off, mostly too high, which passes, but is no better than guessing one value for all (rev-vdW-DF2 was 30% off, mostly too low, and misses). Without Au and Ag r²SCAN+rVV10's error is 32%, which would miss. The 31 on bare oxides and graphite were 18% off, which passes (rev-vdW-DF2 was 29% off, and misses). The 20 prefactors of desorption were 1.5 decades off, mostly too high, which only just passes, but is no better than guessing one value for all. The 16 free-energy barriers to a first reaction on metals were 26% off, mostly too low, which misses (rev-vdW-DF2 was 26% off, mostly too low, and misses). The 14 free-energy barriers to a layer's decomposition on metals were 51% off, mostly too high, which misses, and is no better than guessing one value for all (rev-vdW-DF2 was 50% off, and misses). The worst was four times too high, in a perfect layer that left its fragments no free site, and 3 more layers gave no value. The 10 chances that a precursor reacts at a collision were 4.2 decades off, too high in 8, which misses, and is no better than guessing one value for all (rev-vdW-DF2 was 4.0 decades off, too high in 8, and misses). About half of those references are our estimates from the dose that saturates a face, whereas the calculation is for its best site. The 12 chances that H₂ or CH₄ reacts at a collision with a metal were 1.6 decades off, too high in 12, which passes (rev-vdW-DF2 was 1.0 decades off, too high in 10, and passes). The 43 full layers' densities were 27% off, which misses. On metals the outcome was right for 42 of 43 molecules that react on heating, and 18 of 27 that leave whole, which misses. Another 5 of its slowest cases hadn't ended. No rate was checked for a precursor of Mo, Ru or Hf, on a native oxide, or for any precursor on a layer.", "definitions": "Energies are electronic ones, in eV, with no zero-point term. A binding energy, a top and a reaction energy count from the surface and the molecule apart, and are negative where they lie lower. A reaction's top is its highest saddle, or what stands in for one, and its products may lie higher still. Its barrier is that top above the whole molecule's bound state, as it's given. No barrier was searched between that state and the gas or a path's start, so the desorption barrier is taken as the binding's size. A reaction's values are those of the site where its path was followed, and its product may lie lower at another. A table of the fastest reaction's rates takes each method's own fastest at each temperature. But on a layer each reaction's way in from the gas was followed too, and gives the top where it's the harder step. A layer's loss counts from the intact layer, with any co-reactant apart. It's that of one of the better-held molecules, so a weaker one may go sooner, and the last ones later. A method that has no value for it is given r²SCAN+rVV10's in the fates. Those and the uptakes are a freshly dosed layer's, before any co-reactant. A star marks what is bound to the surface, and ·H a molecule or ligand that has taken up a hydrogen.", "rates": {"about": "Rates are by transition-state theory, from each named method's energies on r²SCAN+rVV10's structures, with a value for each temperature. The spread is the range of the methods' logarithms. rev-vdW-DF2 and optB88-vdW are close kin, so their agreement shows little. Gases are ideal, with their translation, rigid rotation, symmetry number and spin. Calculated vibrations are r²SCAN+rVV10's harmonic ones, of the whole molecule and of the surface's light atoms that it engages. A small imaginary one counts as real, and any under 50 cm⁻¹ is raised to that. Estimated vibrations come from a rule of ours, which turns a gas's rigid motions into soft vibrations and is fitted to calculated ones, so their prefactors are only typical ones. On 919 calculated states, most of them outside that fit, it misses the free energy's thermal part by 12% on average (about 13-fold in a rate at 280 °C), and by far more with bulky ligands, so it's shifted to match a like calculated state where there is one. For a bulky precursor that is bonded or reacting on an insulator's layer, that shift instead comes from fits of ours to how tightly its structure is held, made on about 4,000 calculated states. With each face left out in turn, they miss those states' thermal part by 5% on average (about threefold in a rate at 250 °C). They're less sure in the most crowded states, and at a top that is no saddle. On a conductor's layer the same fits are used, and are less sure, since they were made on insulators. They're corrected there by half of their mean miss on the clean face, for that precursor or else for others. Every site is taken to cover 0.2 nm², to match the calculated one, to ignore its neighbours and to trap each molecule that strikes it while it's empty. Desorption follows from that by detailed balance. “At once” marks a constant over kT/h, about 10¹³ s⁻¹, where this theory fails and no spread is given. A reaction's rate is how fast an unreacted site is converted for good, if that were its only reaction. A product can fall back until its by-product leaves, or until a further step uses it up, which is assumed to take a second. Only the time that a site spends unreacted is counted, so a rate can exceed that step's. A layer's group that leaves as a molecule counts as lost only once it's in the gas. An H atom that splits off an arriving molecule on a metal is assumed not to return. The rate includes the wait for a molecule, so it can't exceed the collisions, and methods that all reach that limit may still differ on the barrier. Tunnelling, other conformers and a weakly bound molecule's free gliding are left out, so the spread isn't the whole error. These are single steps on an ideal face, and not rates of growth.", "celsius": [150, 250, 350], "pressures_Pa": {"inhibitor": 100, "co-reactant": 100}}, "surfaces": {"W(110)": {"is": "bare W(110)", "work_function_eV": {"r²SCAN+rVV10": 4.99}}, "HfO₂": {"is": "amorphous HfO₂ with 6.7 OH per nm²", "note": "This is one patch of 1.2 nm² of one glass, whose sites differ from each other and from other patches'.", "slab's_band_edges_from_the_vacuum_eV": {"r²SCAN+rVV10": {"highest_filled": -5.69, "lowest_empty": -1.4}, "HSE06-D3(BJ)": {"highest_filled": -6.39, "lowest_empty": -1.07}}}}, "precursor_on_the_clean_surfaces": {"W(110)": {"cell": "1.13 nm², 64 atoms before the gas, 3×3 k-points and 510 eV", "whole_molecule": {"held_by": "3 bonds between its Hf and the face's W and 3 bonds between its N and the face's W", "shortest_distances_Å": {"its Hf to the face's W": 2.97, "its N to the face's W": 2.3}, "its_most_stretched_bond": "Hf–N, by 7%", "bader_charge_of_the_bound_molecule_e": -0.37, "binding_energy_eV": {"r²SCAN+rVV10": -4.02, "rev-vdW-DF2": -3.41, "optB88-vdW": -3.36, "spread": "0.66 eV (16%)"}, "vibrations": "calculated", "desorption": {"log10_rate_constant_per_second": {"r²SCAN+rVV10": [-23.7, -14.6, -8.5], "rev-vdW-DF2": [-16.6, -8.8, -3.6], "optB88-vdW": [-15.9, -8.3, -3.2], "spread": [7.8, 6.3, 5.3]}}}, "fastest_reaction_by_r²SCAN+rVV10_at_250_C": {"equation": "Hf(NMe₂)₄ → C₈H₂₃HfN₄* + H*, by C–H scission", "sort": "scission of one of its C–H bonds", "lengths_at_its_top_Å": {"C–H, parting": 1.48}, "bader_charge_of_the_gas's_atoms_at_its_end_e": -1.24, "barrier_eV": {"r²SCAN+rVV10": 0.4, "rev-vdW-DF2": 0.37, "optB88-vdW": 0.44, "spread": "0.07 eV (18%)"}, "reaction_energy_eV": {"r²SCAN+rVV10": -4.89, "rev-vdW-DF2": -4.13, "optB88-vdW": -3.96, "spread": "0.93 eV (19%)"}, "vibrations": "calculated"}, "log10_rate_of_the_fastest_reaction_per_site_per_second": {"r²SCAN+rVV10": [4.1, 4.1, 4.0], "rev-vdW-DF2": [4.1, 4.1, 4.0], "optB88-vdW": [4.1, 4.1, 4.0], "spread": [0.0, 0.0, 0.0]}, "other_reactions": [{"equation": "Hf(NMe₂)₄ → Hf(NMe₂)₃* + NMe₂*", "doubts": ["Some of these results are doubtful; see the notes after them."], "r²SCAN+rVV10": {"reaction_energy_eV": -4.24}, "notes_on_the_results": {"doubts": ["At 250 °C its product mostly falls back.", "One of its bonds parts where no saddle was located, so its saddle is that of another stage."]}}]}, "HfO₂": {"cell": "1.19 nm², 105 atoms before the gas, 1×1 k-points and 540 eV", "doubts": ["Some of these results are doubtful; see the notes after them."], "whole_molecule": {"held_by": "1 bond between its Hf and the face's O, 1 bond between its N and the face's Hf and 1 hydrogen bond between its N and the face's H", "shortest_distances_Å": {"its Hf to the face's O": 2.13, "its N to the face's Hf": 2.33, "its N to the face's H": 1.88}, "its_most_stretched_bond": "Hf–N, by 11%", "bader_charge_of_the_bound_molecule_e": 0.07, "binding_energy_eV": {"r²SCAN+rVV10": -2.19, "rev-vdW-DF2": -1.83, "optB88-vdW": -2.14, "HSE06-D3(BJ)": -2.18, "ωB97M-V": -2.24, "spread": "0.41 eV (19%)"}, "vibrations": "calculated", "desorption": {"log10_rate_constant_per_second": {"r²SCAN+rVV10": [-2.5, 2.2, 5.5], "rev-vdW-DF2": [1.7, 8.3], "optB88-vdW": [-1.9, 2.7], "HSE06-D3(BJ)": [-2.4, 2.3, 5.5], "ωB97M-V": [-3.2, 1.7, 5.0]}}}, "fastest_reaction_by_r²SCAN+rVV10_at_250_C": {"equation": "O–H* + Hf(NMe₂)₄ → O–Hf(NMe₂)₃* + HNMe₂", "doubts": ["Some of these results are doubtful; see the notes after them."], "sort": "exchange of its NMe₂ with the face's O–H", "lengths_at_its_top_Å": {"O–H, parting": 1.1, "H–N, forming": 1.5, "Hf–O, forming": 2.56}, "barrier_eV": {"r²SCAN+rVV10": 0.13, "rev-vdW-DF2": 0.16, "optB88-vdW": 0.12, "HSE06-D3(BJ)": 0.13, "ωB97M-V": 0.11, "spread": "0.05 eV (38%)"}, "desorption_barrier_of_the_by_product_eV": {"r²SCAN+rVV10": 1.08, "rev-vdW-DF2": 0.94, "optB88-vdW": 1.08, "HSE06-D3(BJ)": 0.92, "ωB97M-V": 1.17, "spread": "0.25 eV (23%)"}, "vibrations": "calculated and estimated", "notes_on_the_results": {"doubts": ["Another proposed path, which might be lower, came to nothing in DFT."]}}, "log10_rate_of_the_fastest_reaction_per_site_per_second": {"r²SCAN+rVV10": [4.1, 4.1, 4.0], "rev-vdW-DF2": [4.1, 4.1, 3.9], "optB88-vdW": [4.1, 4.1, 4.0], "HSE06-D3(BJ)": [4.1, 4.1, 4.0], "ωB97M-V": [4.1, 4.1, 4.0], "spread": [0.0, 0.0, 0.1]}, "other_reactions": [{"equation": "Hf(NMe₂)₄ → HfC₈H₂₄N₄(H)*, with what it took from the face in brackets", "no_result": "DFT followed it, but its top, its product or its rate was unsound, so its values are left out. As calculated it wasn't clearly faster than those that are given, though it might be."}, {"equation": "Hf(NMe₂)₄ → Hf(NMe₂)₃* + NMe₂*", "no_result": "DFT followed it, but its top, its product or its rate was unsound, so its values are left out. As calculated it wasn't clearly faster than those that are given, though it might be."}], "notes_on_the_results": {"doubts": ["The face has rearranged under the bound molecule, in that 1 of its Hf–O bonds parted. The binding includes that, and no barrier to it was searched for."]}}}, "inhibitor_on_the_clean_surfaces": {"W(110)": {"cell": "1.13 nm², 64 atoms before the gas, 3×3 k-points and 510 eV", "whole_molecule": {"held_by": "1 bond between its N and the face's W and 9 bonds between its C and the face's W", "shortest_distances_Å": {"its N to the face's W": 2.08, "its C to the face's W": 2.19}, "its_most_stretched_bond": "N–C, by 6%", "bader_charge_of_the_bound_molecule_e": -1.25, "binding_energy_eV": {"r²SCAN+rVV10": -3.34, "rev-vdW-DF2": -2.88, "optB88-vdW": -2.62, "spread": "0.72 eV (22%)"}, "vibrations": "calculated", "desorption": {"log10_prefactor_per_second_at_250_C": 18.5, "log10_rate_constant_per_second": {"r²SCAN+rVV10": [-21.6, -13.9, -8.7], "rev-vdW-DF2": [-16.1, -9.5, -5.0], "optB88-vdW": [-12.9, -6.9, -2.9], "spread": [8.7, 7.0]}}}, "fastest_reaction_by_r²SCAN+rVV10_at_250_C": {"equation": "pyridine → C₅H₄N* + H*, by C–H scission", "doubts": ["Some of these results are doubtful; see the notes after them."], "sort": "scission of one of its C–H bonds", "lengths_at_its_top_Å": {"C–H, parting": 1.65}, "bader_charge_of_the_gas's_atoms_at_its_end_e": -1.91, "barrier_eV": {"r²SCAN+rVV10": 0.79, "rev-vdW-DF2": 0.72, "optB88-vdW": 0.75, "spread": "0.07 eV (9%)"}, "top_eV": {"r²SCAN+rVV10": -2.56, "rev-vdW-DF2": -2.16, "optB88-vdW": -1.87, "spread": "0.69 eV (27%)"}, "reaction_energy_eV": {"r²SCAN+rVV10": -3.61, "rev-vdW-DF2": -3.11, "optB88-vdW": -2.83, "spread": "0.78 eV (22%)"}, "vibrations": "calculated", "log10_prefactor_per_second_at_250_C": 13.5, "notes_on_the_results": {"doubts": ["By r²SCAN+rVV10 at 250 °C its H could return within a second, so its rate holds only if that H is carried off."]}}, "log10_rate_of_the_fastest_reaction_per_site_per_second": {"r²SCAN+rVV10": [5.2, 5.4, 5.4], "rev-vdW-DF2": [5.4, 5.4, 5.4], "optB88-vdW": [5.3, 5.4, 5.4], "spread": [0.2, 0.0, 0.0]}}, "HfO₂": {"cell": "1.19 nm², 105 atoms before the gas, 1×1 k-points and 540 eV", "whole_molecule": {"held_by": "1 bond between its N and the face's Hf", "shortest_distances_Å": {"its N to the face's Hf": 2.52}, "bader_charge_of_the_bound_molecule_e": 0.04, "binding_energy_eV": {"r²SCAN+rVV10": -1.37, "rev-vdW-DF2": -1.19, "optB88-vdW": -1.4, "HSE06-D3(BJ)": -1.48, "ωB97M-V": -1.47, "spread": "0.29 eV (21%)"}, "vibrations": "calculated", "desorption": {"log10_prefactor_per_second_at_250_C": 17.0, "log10_rate_constant_per_second": {"r²SCAN+rVV10": [2.2, 5.1, 7.0], "rev-vdW-DF2": [4.3, 6.8, 8.4], "optB88-vdW": [1.8, 4.7, 6.7], "HSE06-D3(BJ)": [0.9, 4.0, 6.1], "ωB97M-V": [1.0, 4.1, 6.2], "spread": [3.4, 2.8, 2.3]}}}, "reactions": "None was found, of the sorts that are searched."}}, "inhibitor_layers": {"W(110)": {"form": "a layer of C₅H₄N from pyridine, held by N–W and C–W bonds (pyridine → C₅H₄N* + ½ H₂)", "molecules_in_the_cell": 7, "molecules_per_nm2": 4.7, "height_Å": 5.1, "bonds_to_the_face": {"N–W": {"for_each_molecule": 1.6, "mean_Å": 2.21}, "C–W": {"for_each_molecule": 2.1, "mean_Å": 2.31}}, "share_of_the_face_hidden_from_above": 0.95, "widest_opening_from_above_Å": 1.1, "widest_opening_with_one_missing_Å": 2.1, "energy_of_adding_the_first_eV": {"r²SCAN+rVV10": -2.52, "rev-vdW-DF2": -2.24, "optB88-vdW": -2.05, "spread": "0.47 eV (19%)"}, "loss_by_H₂O": {"equation": "C₅H₄N* + H₂O → pyridine + OH*", "doubts": ["Some of these results are doubtful; see the notes after them."], "reaction_energy_with_the_by_product_in_the_gas_eV": {"r²SCAN+rVV10": 0.37, "rev-vdW-DF2": 0.43, "optB88-vdW": 0.53, "spread": "0.16 eV (43%)"}, "vibrations": "calculated", "notes_on_the_results": {"doubts": ["Its path passes through a minimum at -1.53 eV in r²SCAN+rVV10, and its rate includes the wait there, with another state's vibrations standing in for that minimum's.", "The layer is crowded, in that its weakest molecule gains 1.6 eV less than a lone one in r²SCAN+rVV10. Any one molecule's loss can relieve that, so a fast loss may only thin the layer."]}}}, "HfO₂": {"form": "a layer of whole pyridine molecules (pyridine → pyridine*)", "doubts": ["Some of these results are doubtful; see the notes after them."], "molecules_in_the_cell": 2, "molecules_per_nm2": 1.7, "height_Å": 3.2, "bonds_to_the_face": {"N–Hf": {"for_each_molecule": 1.0, "mean_Å": 2.47}}, "share_of_the_face_hidden_from_above": 0.38, "widest_opening_from_above_Å": 7.4, "widest_opening_with_one_missing_Å": 9.1, "face's_protons_left_in_the_cell": {"O–H": 8}, "energy_of_adding_the_first_eV": {"r²SCAN+rVV10": -1.37, "rev-vdW-DF2": -1.19, "optB88-vdW": -1.4, "HSE06-D3(BJ)": -1.48, "ωB97M-V": -1.47, "spread": "0.29 eV (21%)"}, "notes_on_the_results": {"doubts": ["By r²SCAN+rVV10 this form wouldn't be taken up in 100 s at 100 Pa and then stay for a second, between 100 and 300 °C, so the layer may not form.", "The layer that we call full hides 38% of the face, not counting the face's own groups, and has an opening 7.4 Å wide. One more molecule can be added, and only our criterion on its energy stops the layer there."]}}}, "precursor_on_a_full_layer": {"W(110)": {"cell": "1.48 nm², with 154 atoms in the slab and its layer, 2×2 k-points and a cutoff of 510 eV", "whole_molecule": {"held_by": "no bond or hydrogen bond, going by distances", "shortest_distances_Å": {"its H to an inhibitor's H": 2.14}, "height_of_its_Hf_above_the_undisturbed_layer's_highest_heavy_atom_Å": 3.8, "bader_charge_of_the_bound_molecule_e": 0.01, "binding_energy_eV": {"r²SCAN+rVV10": -0.69, "rev-vdW-DF2": -0.58, "optB88-vdW": -0.85, "spread": "0.27 eV (39%)"}, "vibrations": "estimated", "desorption": {"log10_rate_constant_per_second": {"r²SCAN+rVV10": [12.2, "at once", "at once"], "rev-vdW-DF2": ["at once", "at once", "at once"], "optB88-vdW": [10.4, 12.0, "at once"]}}}, "fastest_reaction_by_r²SCAN+rVV10_at_250_C": {"equation": "Hf(NMe₂)₄ → C₈H₂₃HfN₄* + H*, by C–H scission", "doubts": ["Some of these results are doubtful; see the notes after them."], "sort": "scission of one of its C–H bonds", "lengths_at_its_top_Å": {"C–H, parting": 1.66}, "barrier_eV": {"r²SCAN+rVV10": 2.18, "rev-vdW-DF2": 2.34, "optB88-vdW": 2.39, "spread": "0.21 eV (10%)"}, "top_eV": {"r²SCAN+rVV10": 1.49, "rev-vdW-DF2": 1.77, "optB88-vdW": 1.54, "spread": "0.28 eV (19%)"}, "reaction_energy_eV": {"r²SCAN+rVV10": 0.72, "rev-vdW-DF2": 0.92, "optB88-vdW": 0.67, "spread": "0.25 eV (35%)"}, "vibrations": "estimated", "log10_prefactor_per_second_at_250_C": 9.1, "notes_on_the_results": {"doubts": ["By r²SCAN+rVV10 at 250 °C its H could return within a second, so its rate holds only if that H is carried off.", "The search moved inhibitors by up to 1.6 Å across the face, and the energies include that. No barrier to those moves was calculated, so the layer may block more than this shows."]}}, "log10_rate_of_the_fastest_reaction_per_site_per_second": {"r²SCAN+rVV10": [-22.7, -19.6, -17.4], "rev-vdW-DF2": [-26.0, -22.3, -19.6], "optB88-vdW": [-23.4, -20.1, -17.8], "spread": [3.3, 2.7, 2.2]}, "other_reactions": [{"equation": "Hf(NMe₂)₄ → Hf(NMe₂)₃* + NMe₂*", "doubts": ["Its way in between the inhibitors wasn't followed all the way from the gas, and may have a higher point.", "Some of these results are doubtful; see the notes after them."], "r²SCAN+rVV10": {"top_eV": 2.4, "reaction_energy_eV": 1.28}, "notes_on_the_results": {"doubts": ["Its saddle wasn't followed down to the reactants and the products.", "The search moved inhibitors by up to 2.4 Å across the face, and the energies include that. No barrier to those moves was calculated, so the layer may block more than this shows."]}}]}, "HfO₂": "It wasn't calculated, since this layer isn't shown to stay at any of these temperatures, by any of the methods."}, "precursor_on_a_layer_with_one_molecule_missing": {"W(110)": {"cell": "1.48 nm², with 144 atoms in the slab and its layer, 2×2 k-points and a cutoff of 510 eV", "doubts": ["Some of these results are doubtful; see the notes after them."], "whole_molecule": {"held_by": "no bond or hydrogen bond, going by distances", "shortest_distances_Å": {"its H to an inhibitor's H": 2.19}, "height_of_its_Hf_above_the_undisturbed_layer's_highest_heavy_atom_Å": 2.6, "bader_charge_of_the_bound_molecule_e": 0.0, "binding_energy_eV": {"r²SCAN+rVV10": -0.77, "rev-vdW-DF2": -0.63, "optB88-vdW": -0.97, "spread": "0.34 eV (44%)"}, "vibrations": "estimated", "desorption": {"log10_prefactor_per_second_at_250_C": 19.1, "log10_rate_constant_per_second": {"r²SCAN+rVV10": [11.2, 12.7, "at once"], "rev-vdW-DF2": [12.9, "at once", "at once"], "optB88-vdW": [8.9, 10.9, 12.2], "spread": [4.0, null, null]}}}, "fastest_reaction_by_r²SCAN+rVV10_at_250_C": {"equation": "Hf(NMe₂)₄ → C₈H₂₃HfN₄* + H*, by C–H scission", "doubts": ["Some of these results are doubtful; see the notes after them."], "sort": "scission of one of its C–H bonds", "lengths_at_its_top_Å": {"C–H, parting": 1.66}, "vibrations": "estimated", "notes_on_the_results": {"doubts": ["By r²SCAN+rVV10 at 250 °C its H could return within a second, so its rate holds only if that H is carried off.", "The search moved inhibitors by up to 3.1 Å across the face, and the energies include that. No barrier to those moves was calculated, so the layer may block more than this shows."]}}, "other_reactions": [{"equation": "Hf(NMe₂)₄ → Hf(NMe₂)₃* + NMe₂*", "doubts": ["Some of these results are doubtful; see the notes after them."], "notes_on_the_results": {"doubts": ["The search took the layer to a lower form. Relaxed alone in r²SCAN+rVV10, it lies 0.18 eV lower for the reaction's top, and that energy counts from it. No barrier to the layer's change was calculated.", "The search moved inhibitors by up to 2.2 Å across the face, and the energies include that. No barrier to those moves was calculated, so the layer may block more than this shows."]}}], "notes_on_the_results": {"doubts": ["The search took the layer to a lower form. Relaxed alone in r²SCAN+rVV10, it lies 0.38 eV lower for the bound precursor, and that energy counts from it. No barrier to the layer's change was calculated."]}}, "HfO₂": "It wasn't calculated, since this layer isn't shown to stay at any of these temperatures, by any of the methods."}, "comparison": {"about": "These are calculated steps on ideal slabs, and no forecast of whether or where a film grows, even where the methods agree. A rule that we built on such steps called 22 of 50 published cases of selective deposition rightly (44%), where always saying “no selectivity” gets 25. What follows comes from the same states as the rates above. The precursor's uptake is how often an empty site gains it for at least a second. Where the bound molecule stays that long, every collision is assumed to count, less any that a calculated saddle before that state turns back. Otherwise it's the collisions times the chance of its likeliest reaction that leaves its central atom there. It has a range where a product can fall back or carry that atom off, or where the whole molecule, if it ignored its neighbours, would fill most sites but leaves within a second, as the further step that uses that state up takes a second or no time. Where r²SCAN+rVV10 has a by-product leave within that second, its calculated exit is the further step, and gives no range. By our own criterion the inhibitor stays where a lone molecule takes the layer's form within 100 s at 100 Pa, and then can't return to the gas within a second. A form that loses an H to a metal, or an acidic one to a bare metallic nitride's N or a metal's adsorbed O (whose hop to the metal is assumed), stays instead unless it's over 0.2 eV uphill in free energy, with that H adsorbed or gone as H₂ at 0.1 Pa, and always where we lack the H's energy. The layer is then taken to be complete, unless heat removes one of its molecules, or takes one over the top of a scission on a metal (other than a β hydrogen's), within a second, which may only thin it, and the precursor then has no rate. Nor has it where a form that wouldn't last crosses such a top, or loses one of two fragments other than H, sooner than it returns to the gas. Otherwise, where no form stays the surface is taken to be clean, though a few molecules may still break there, and where only another form does, whose layer wasn't calculated, the precursor has no rate. A layer is full by our own cut-off on what a further molecule gains, and a missing molecule's site is as it was before the inhibitor came. Further bonds, cross-links and reactions of a molecule's leftover ligands are left out, and only a few sorts of loss were searched. A form that has given off a by-product is assumed not to return, though on a hydroxylated oxide it might, by taking a neighbouring OH's proton.", "the_inhibitor's_fate": {"W(110)": {"note": "These leave out its decomposition, which has no calculated rate.", "r²SCAN+rVV10": ["stays unless it decomposes", "stays unless it decomposes", "stays unless it decomposes"], "rev-vdW-DF2": ["stays unless it decomposes", "stays unless it decomposes", "stays unless it decomposes"], "optB88-vdW": ["stays unless it decomposes", "stays unless it decomposes", "stays unless it decomposes"]}, "HfO₂": {"r²SCAN+rVV10": ["doesn't stay", "doesn't stay", "doesn't stay"], "rev-vdW-DF2": ["doesn't stay", "doesn't stay", "doesn't stay"], "optB88-vdW": ["doesn't stay", "doesn't stay", "doesn't stay"], "HSE06-D3(BJ)": ["doesn't stay", "doesn't stay", "doesn't stay"], "ωB97M-V": ["doesn't stay", "doesn't stay", "doesn't stay"]}}, "log10_of_the_precursor's_uptake_on_W(110)_over_that_on_HfO₂": {"without the inhibitor": {"r²SCAN+rVV10": [0.0, 0.0, 0.0], "rev-vdW-DF2": [0.0, 0.0, 0.2], "optB88-vdW": [0.0, 0.0, 0.0], "spread": [0.0, 0.0, 0.2]}}, "at_250_C": {"the inhibitor": "By r²SCAN+rVV10, on W(110) the inhibitor stays unless it decomposes, and on HfO₂ it doesn't stay. On W(110) H₂O removes a better-held molecule of the layer in about 10^1 s (C₅H₄N* + H₂O → pyridine + OH*, +0.4 eV), which may only thin it, as it's crowded. What that leaves can differ from the calculated gap. On W(110) no rate is given for the layer's loss by heat.", "without the inhibitor": "By r²SCAN+rVV10, on W(110) the precursor binds by 4.0 eV and stays, and is assumed to be taken up at every collision, which is an upper limit, as any barrier on its way in is left out. On HfO₂ the precursor is taken up by reacting (O–H* + Hf(NMe₂)₄ → O–Hf(NMe₂)₃* + HNMe₂), at about 10^4 s⁻¹. Its calculated uptake is within tenfold on the two by all 3 methods. It's over 1 s⁻¹ on both by all 3 methods."}}}